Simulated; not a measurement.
{"formula": "Ca2Au3Al4Si", "space_group": "P-4m2", "property": "Bader charges", "method": {"name": "r²SCAN, with Bader's analysis of the density", "program": "our DFT code", "known_error": "In our tests on over 100 crystals, our DFT code's and VASP's mean charges of an element differed by 0.01 e in the median, and by about 0.3 e at most, in perchlorates, where our DFT code's match a calculation with all the electrons."}, "notes": ["Sites are numbered by element in the order of the structure's list, and are given only where an element's atoms differ by 0.05 e or more.", "A Bader charge is not an oxidation state: in a salt it's usually smaller, and in an alloy it also counts how the atoms share the space.", "Our own script averages the atoms' charges, and gives any maximum of the density on a bond between two like atoms of a non-metal or metalloid to those atoms.", "Electrons between the atoms, as in an electride, count as an atom's unless the density has a maximum there.", "The values leave out spin–orbit coupling."], "values": {"mean_charges_e": {"Ca": 1.42, "Au": -2.66, "Al": 1.62, "Si": -1.35}, "charges_of_unlike_sites_e": {"Au1": -1.93, "Au2": -3.02, "Al1": 1.67, "Al2": 1.65, "Al3": 1.59}, "mean_basin_volumes_Å3": {"Ca": 14.2, "Au": 35.2, "Al": 9.3, "Si": 26.3}}, "structure": {"cell": {"a": 4.277, "c": 10.795}, "sites": [["Ca", "2g", 0, 0.5, 0.248], ["Au", "1a", 0, 0, 0], ["Au", "2g", 0, 0.5, 0.6345], ["Al", "1c", 0.5, 0.5, 0.5], ["Al", "1d", 0, 0, 0.5], ["Al", "2g", 0, 0.5, 0.8653], ["Si", "1b", 0.5, 0.5, 0]], "relaxed_in": "r²SCAN", "starting_structure": "a calculated one from the Alexandria database"}, "ground_state": {"method": "r²SCAN", "program": "our DFT code", "energy_above_hull_meV_per_atom": 60, "magnetic_order": "none"}, "run_times": {"this_property": ["Our DFT code, r²SCAN single point with Bader charges (10 atoms, 432 k-points): 36 s on 4 vCPUs (Intel Xeon)."]}}